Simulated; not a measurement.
{"formula": "BiCuPdSe3", "space_group": "P2_12_12_1", "property": "doping limits", "method": {"name": "r²SCAN supercells of the charged native defects, at one k-point, corrected for their size, and set against HSE06's band edges", "program": "VASP 6.6.1, with our DFT code for the band edges and the permittivity, and pydefect 0.10.1 for the correction", "known_error": "Where two crystals' limits differed by 0.75 eV or more, the one with the lower value had reached the higher measured carrier density in 26 of 26 p-type pairs, mostly against three oxides, and 36 of 47 n-type ones, and in wide gaps the limits can be too hopeful by 0.7 eV or more."}, "notes": ["The limits are from vacancies of Bi, Cu, Pd and Se; interstitial Bi, Cu, Pd and Se; the antisites Se on Cu, Se on Pd, Se on Bi, Cu on Se, Pd on Se, Pd on Cu, Bi on Cu, Bi on Pd, Cu on Pd, Cu on Bi, Pd on Bi and Bi on Se. Net charges are in brackets, with any spin. With its electrons paired, each is taken at its usual charges, or, if it has none, at growing charges of both signs, up to one that is too great for it, and beyond 4 only as far as its ions' full charges lead. Unpaired electrons are tried where one of those states has a level for them. A listed state needn't be the defect's stable one anywhere in the gap, and at a high charge may include carriers that the host traps beside it. The supercell has 48 atoms, and its images lie 9.5 Å apart. There, at one mean-value k-point, away from Γ, VASP relaxed 115 defect structures with PBEsol, and then, with r²SCAN, each defect's best at each charge that it held. A relaxation stops, often at its first step in the second functional, once it is predicted to gain under 4 meV more in the first or 8 meV in the second, and that gain is counted. One that runs out of steps may have up to 50 meV left. The size correction (after Kumagai and Oba) uses a static permittivity of 29 to 35 by axis, from our DFT code's perturbation theory with r²SCAN. That functional gives this crystal a direct gap of only 0.53 eV, so the permittivity is a rough one, from a coarse k-mesh that avoids the points of high symmetry.", "A limit is the Fermi level at which the first of these native defects costs nothing, and says nothing of whether a dopant dissolves or is shallow.", "The remaining notes are on the crystal's structure and ground state.", "r²SCAN puts Cu's and Ag's filled d levels too high, so such a compound's gap is typically 0.6 to 1.1 eV too narrow, and can close."], "caution": "The crystal's structure or ground state is in some doubt; see the notes after the results.", "values": {"host_band_gap_eV": 1.0, "p_type_limit_above_valence_band_eV": -0.06, "n_type_limit_below_conduction_band_eV": -0.29, "growth_for_these_limits": "the best for each doping"}, "structure": {"cell": {"a": 5.125, "b": 8.054, "c": 13.437}, "sites": [["Bi", "4a", 0.0879, 0.1216, 0.1326], ["Cu", "4a", 0.0301, 0.1147, 0.4393], ["Pd", "4a", 0.0068, 0.6342, 0.7503], ["Se", "4a", 0.2284, 0.1331, 0.9124], ["Se", "4a", 0.2331, 0.6331, 0.9142], ["Se", "4a", 0.2463, 0.3822, 0.7026]], "relaxed_in": "r²SCAN", "starting_structure": "a measured one from the Crystallography Open Database"}, "ground_state": {"method": "r²SCAN", "program": "our DFT code", "energy_above_hull_meV_per_atom": 0, "magnetic_order": "none"}, "notes_on_the_results": {"notes": ["Aligned by the mean electrostatic potential, HSE06's valence-band top lies 0.43 eV below r²SCAN's, and its conduction-band bottom 0.09 eV above r²SCAN's, whose gap is 0.48 eV with the supercell's settings. These values leave out spin–orbit coupling, which narrows the ground state's gap by 0.09 eV. The chemical potentials are bounded by the crystal's competing phases, calculated in our DFT code with r²SCAN at 0 K. Any lower form of its own formula is ignored.", "p-type limit: −0.06 eV, counted from the valence-band top into the gap, and so inside the band. Only with the Fermi level there would interstitial Pd (2+) cost nothing. By HSE06's edges that is too near the edge to tell whether p-type doping is hindered. This is in the growth that favours p-type doping most, with chemical potentials, counted from the elements at 0 K, of −0.84 eV for Bi, −0.25 eV for Cu, −0.65 eV for Pd and −0.16 eV for Se, in equilibrium with solid Bi₂Se₃ from the Materials Project, solid CuSe from our own calculations and solid PdSe₂ from the Materials Project. The limit depends on how stable solid CuSe really is, for which only a predicted structure was used.", "In that growth, with the Fermi level at the valence-band top, the formation energies, in the order in which the donors would pin it, are 0.12 eV for interstitial Pd (2+), 0.35 eV for Bi on Cu (2+), 0.18 eV for interstitial Cu (+), 0.81 eV for Se on Cu (3+), 0.84 eV for interstitial Bi (3+), 1.03 eV for Se on Cu (2+, spin 1/2), 0.62 eV for interstitial Pd (+, spin 1/2), 2.38 eV for Cu on Se (3+), 3.40 eV for Pd on Se (4+), 1.77 eV for interstitial Bi (2+, spin 1/2), 1.92 eV for the Se vacancy (2+), 3.21 eV for Pd on Se (3+, spin 1/2), 1.38 eV for Pd on Cu (+), 1.40 eV for Se on Cu (+), 1.52 eV for Se on Bi (+), 3.07 eV for Pd on Se (2+), 1.61 eV for the Se vacancy (+, spin 1/2), 1.92 eV for Cu on Se (+), 1.95 eV for Bi on Pd (+) and 3.11 eV for Pd on Se (+, spin 1/2). Where a defect costs more at a greater charge, by these energies it never takes that charge with the Fermi level in the gap. Interstitial Pd (2+) has 3 Se at 2.46 to 2.55 Å, 1 Bi at 2.69 Å and 1 Cu at 2.89 Å.", "n-type limit: −0.29 eV, counted from the conduction-band bottom into the gap, and so inside the band. Only with the Fermi level there would the Cu vacancy (−) and Cu on Bi (2−) cost nothing. By HSE06's edges that is too near the edge to tell whether n-type doping is hindered. This is in the growth that favours n-type doping most, with chemical potentials, counted from the elements at 0 K, of −0.37 eV for Bi, −0.06 eV for Cu, −0.38 eV for Pd and −0.47 eV for Se, in equilibrium with solid Bi₂Se₃ from the Materials Project and solid BiPdSe from the Materials Project.", "In that growth, with the Fermi level at the conduction-band bottom, the formation energies, in the order in which the acceptors would pin it, are 0.29 eV for the Cu vacancy (−), 0.58 eV for Cu on Bi (2−), 0.95 eV for the Bi vacancy (3−), 0.75 eV for the Pd vacancy (2−), 1.76 eV for Pd on Se (4−), 1.50 eV for Pd on Se (3−, spin 1/2), 1.09 eV for the Bi vacancy (2−, spin 1/2), 0.55 eV for Cu on Pd (−), 1.22 eV for Pd on Se (2−), 1.92 eV for Cu on Se (3−), 1.30 eV for Pd on Bi (2−, spin 1/2), 0.80 eV for Bi on Se (−), 0.82 eV for Cu on Bi (−, spin 1/2), 1.76 eV for Cu on Se (2−, spin 1/2), 2.06 eV for the Se vacancy (2−), 1.09 eV for Pd on Bi (−), 2.72 eV for interstitial Se (2−), 1.48 eV for the Pd vacancy (−, spin 1/2), 1.59 eV for Cu on Se (−), 2.01 eV for the Se vacancy (−, spin 1/2) and 2.77 eV for interstitial Se (−, spin 1/2). Where a defect costs more at a greater charge, by these energies it never takes that charge with the Fermi level in the gap. Around the Cu vacancy (−), its 4 nearest Se (at first 2.39 Å away) move about 0.05 Å inwards.", "Interstitial Bi (5+), interstitial Bi (4+), Se on Pd (2+), Se on Pd (+), Bi on Cu (4+), Bi on Cu (3+), Bi on Pd (3+) and Bi on Pd (2+) are left out, since each doesn't hold that charge here, and takes electrons from the valence band or from distant atoms. Se on Pd (2−) and Se on Pd (−) are left out, since each doesn't hold that charge here, and gives electrons to the conduction band or to distant atoms. Whether a defect holds a charge was tested only in PBEsol or r²SCAN, so a state that is left out might be held with the Fermi level between r²SCAN's band edge and HSE06's. Both limits lie beyond r²SCAN's own band edges, so such a state could pin the Fermi level sooner. A hole or an electron in a wide orbital that is made of a band's own states is taken to move with that band's edge from r²SCAN to HSE06. The formation energies above include that change, which is 0.86 eV for the Se vacancy (2+), 0.43 eV for interstitial Bi (2+, spin 1/2), 0.86 eV for Se on Bi (+), 0.86 eV for Cu on Se (3+), 0.86 eV for Pd on Se (2+), 1.73 eV for Pd on Se (4+), 1.30 eV for Pd on Se (3+, spin 1/2), 0.43 eV for Pd on Se (+, spin 1/2), 0.86 eV for Pd on Cu (+), 0.86 eV for Bi on Pd (+), 0.17 eV for the Se vacancy (2−), 0.09 eV for the Se vacancy (−, spin 1/2), 0.43 eV for the Pd vacancy (−, spin 1/2), 0.17 eV for Cu on Se (3−), 0.09 eV for Cu on Se (2−, spin 1/2), 0.17 eV for Pd on Se (4−), 0.09 eV for Pd on Se (3−, spin 1/2) and 0.09 eV for Pd on Bi (2−, spin 1/2).", "The remaining notes are on the crystal's structure and ground state.", "The ground state's band edges weren't searched for again with spin–orbit coupling, so its gap with that may be too wide."]}, "run_times": {"this_property": ["Our DFT code, HSE06 single point with band energies (24 atoms, 30 k-points, bands at 9 k-points): 12 min on 32 vCPUs (AMD EPYC).", "Our DFT code, r²SCAN single point with band energies (24 atoms, 54 k-points, bands at 4 k-points): 23 s on 16 vCPUs (AMD EPYC).", "Our DFT code, r²SCAN DFPT permittivity and Born charges with their ground state (24 atoms, 30 k-points): 36 min on 16 vCPUs (AMD EPYC).", "Our DFT code, r²SCAN DFPT Γ-point phonons with their ground state (24 atoms, 30 k-points): 6.2 h on 16 vCPUs (AMD EPYC).", "pydefect, finite-size charge corrections, 159 runs: 2 to 4 s each on 4 vCPUs, summing to 6.5 min.", "Its runs, timed or not, include those on the perfect crystal, and any on an element, but not those behind its hull of competing phases."]}}